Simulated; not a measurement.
{"formula": "Na2PbP2O7", "space_group": "P-1", "property": "refractive index and optical absorption", "method": {"name": "r²SCAN with spin–orbit coupling, by independent particles, with the shift that would give HSE06's gap without the coupling, and without excitons, local fields or phonons", "program": "dft", "known_error": "In our tests it missed 15 measured gaps of compounds of Tl, Pb or Bi by 0.4 eV on average, mostly too low, and eight refractive indices were 4% too high."}, "notes": ["Each transition is smeared by 0.1 eV, which limits how well an onset is placed.", "The remaining notes are on the crystal's structure and ground state.", "The gap in r²SCAN is typically 20 to 30% too narrow, by our tests.", "With spin–orbit coupling a gap in r²SCAN is usually too narrow, so it needn't be nearer the real one than the gap without."], "structure": {"cell": {"a": 5.502, "b": 6.915, "c": 9.371, "alpha": 105.9, "beta": 96.77, "gamma": 108.7}, "sites": [["Na", "2i", 0.0909, 0.2856, 0.4927], ["Na", "2i", 0.3488, 0.6325, 0.2711], ["Pb", "2i", 0.1378, 0.1306, 0.8732], ["P", "2i", 0.2512, 0.6374, 0.8589], ["P", "2i", 0.4776, 0.8602, 0.6577], ["O", "2i", 0.0143, 0.6941, 0.8168], ["O", "2i", 0.2163, 0.4076, 0.7605], ["O", "2i", 0.2357, 0.0258, 0.342], ["O", "2i", 0.3257, 0.0134, 0.6748], ["O", "2i", 0.332, 0.6553, 0.5241], ["O", "2i", 0.3441, 0.6793, 0.027], ["O", "2i", 0.4962, 0.7978, 0.8137]], "relaxed_in": "r²SCAN", "starting_structure": "a measured one from the Crystallography Open Database"}, "values": {"refractive_index_at_long_wavelengths": 1.67, "electronic_permittivity": 2.79, "refractive_index_at_589_nm": 1.7, "refractive_index_at_589_nm_by_polarisation": {"at 23° from c": 1.69, "at 29° from a": 1.7, "at 44° from b": 1.71}, "birefringence_at_long_wavelengths": 0.021, "birefringence_at_589_nm": 0.025, "abbe_number": 34, "onset_of_direct_absorption_at_1_per_μm_eV": 5.31, "onset_above_band_gap_eV": 0.02, "onset_of_direct_absorption_at_10_per_μm_eV": 5.47, "direct_absorption_at_589_nm_per_μm": 0, "efficiency_of_an_ideal_solar_cell_0.5_μm_thick_by_direct_absorption_percent": 0.0}, "ground_state": {"method": "r²SCAN", "program": "dft", "energy_above_hull_meV_per_atom": 0, "magnetic_order": "none"}, "notes_on_the_results": {"notes": ["Every transition is moved up by 0.80 eV, which without the coupling would make the least direct gap 5.62 eV, as in HSE06. The coupling narrows r²SCAN's least direct gap by 0.33 eV, to 4.49 eV, which the shift makes 5.29 eV. It narrows r²SCAN's band gap by 0.33 eV, and the same change turns the 5.62 eV in HSE06 into 5.29 eV.", "Some polarisation reaches 1 per μm at 5.29 eV, and at 5.39 eV all of them do, a spread of 0.09 eV. The first polarisation lies at 18° from b and the last at 31° from c, 87° apart.", "Up to 12 eV, the mean ε₂, smoothed, has peaks of 2.5 at 5.7 eV, 2.9 at 7.3 eV, 2.8 at 7.9 eV and 2.0 at 8.9 eV.", "Without the coupling, by the same functional and shift, absorption would reach 1 per μm at 5.76 eV, which is 0.14 eV above its band gap of 5.62 eV; the spread between polarisations would be 0.36 eV; the index at 589 nm would be 1.74; the Abbe number would be 42.7; a film's efficiency would be 0.0%."]}, "run_times": {"this_property": ["r²SCAN single point (24 atoms, 40 k-points): 10 s on 16 vCPUs (AMD EPYC).", "HSE06 single point with band energies (24 atoms, 24 k-points, bands at 5 k-points): 37 s on 16 vCPUs (AMD EPYC).", "r²SCAN+SOC single point with band energies (24 atoms, 40 k-points, with a search for the band edges over many further k-points): 29 s on 16 vCPUs (AMD EPYC).", "r²SCAN+SOC single point with independent-particle optics (24 atoms, 60 k-points, 480-point k-mesh for the optics, 140 empty bands): 39 min on 16 vCPUs (AMD EPYC).", "r²SCAN single point with independent-particle optics, 2 runs (24 atoms, 60 k-points, 70 empty bands): 2.5 min (480-point k-mesh for the optics) and 3.7 min on 16 vCPUs (AMD EPYC).", "Together these used 12 vCPU-hours."]}}